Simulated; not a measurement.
{"formula": "Na5Ho4Si4O16F", "space_group": "I-4", "property": "large polarons", "method": {"name": "r²SCAN, by Fröhlich's model and Feynman's solution of it, from the band masses, the Born charges and the vibrations at Γ", "program": "our DFT code", "known_error": "In our tests on six simple semiconductors and halides, the electrons' coupling lay within 20% of the value that follows from measurements in five (listed by Devreese, arXiv:cond-mat/0004497) and was half of it in CuCl (whose measured phonon we took from memory), and holes, edges of d or f bands and compounds of Pb, Bi or Po weren't tested; none of those tests used our PAW files with 4f in the core."}, "notes": ["With 4f held in the core, the band edges are those of the other electrons, and the real crystal may have a 4f level between them.", "Masses are in electron masses, at the polar phonons' energy from each band edge, and α is the Fröhlich coupling. The model leaves out short-range forces, which can trap a carrier whatever its α.", "Here k is in the reciprocal vectors of the cell that is given.", "The remaining notes are on the crystal's structure and ground state.", "Ho is calculated as trivalent, with its 4f electrons held in the core, so their moment and levels are left out. Its PAW file is pslibrary's, regenerated with an added f projector that was set by agreement with VASP.", "The gap in r²SCAN is usually too narrow, but the 4f levels that are left out, above all Pr's and Tb's, can really lie inside a wide gap, and make the real one narrower still."], "structure": {"cell": {"a": 11.491, "c": 5.382}, "sites": [["Na", "2a", 0, 0, 0], ["Na", "8g", 0.0892, 0.3947, 0.4903], ["Ho", "8g", 0.1153, 0.8182, 0.4757], ["Si", "8g", 0.1041, 0.2469, 0.9886], ["O", "8g", 0.0333, 0.2063, 0.7412], ["O", "8g", 0.0489, 0.1852, 0.2331], ["O", "8g", 0.1102, 0.3878, 0.0169], ["O", "8g", 0.2036, 0.7629, 0.0693], ["F", "2b", 0, 0, 0.5]], "relaxed_in": "r²SCAN", "starting_structure": "a calculated one from the Materials Project"}, "values": {"electron_frohlich_coupling": 2.82, "electron_polaron_binding_meV": 167, "electron_polaron_mass_m_e": 0.91, "hole_frohlich_coupling": 10.5, "hole_polaron_binding_meV": null, "hole_polaron_mass_m_e": null, "mean_longitudinal_polar_phonon_meV": 57}, "ground_state": {"method": "r²SCAN", "program": "our DFT code", "energy_above_hull_meV_per_atom": 0, "magnetic_order_without_4f_moments": "none"}, "notes_on_the_results": {"notes": ["ε∞ is 2.96 and ε₀ is 11.3, and 1/ε∞ − 1/ε₀, as a mean over directions, is 0.248. The longitudinal polar modes that screen most lie between 32 and 127 meV. One mean stands for them only roughly.", "Electrons, at Γ: the conductivity mass is 0.51, and α uses ⟨√m⟩² = 0.50. Summed over the polar modes, α is 2.82, and with a mean phonon of 57 meV the length √(ħ/2mω) is 11.5 Å. The polaron is bound by 167 meV, and its mass is 0.91.", "Holes, at a point near k = (0, 0, 0.18): the conductivity mass is 8.4, and α uses ⟨√m⟩² = 7.1. Summed over the polar modes, α is 10.48, and with a mean phonon of 57 meV the length √(ħ/2mω) is 3.1 Å. The polaron is bound by 835 meV, and its mass is 1400. With the band's anisotropy, the coupling adds to the polaron's mass, to first order, as α = 12.14 would in a round band. By direction and band, the masses run from about 3.5 to 13 or more, so one mass stands for them only roughly. The polaron's binding and mass count as no value, since so strongly coupled a carrier may well trap itself and hop, which a large polaron's model doesn't describe. Many carriers would lie further from the edge than the band was followed, so the conductivity mass and the polaron's mass are rough.", "Each band within 0.12 eV of an edge is calculated out to 0.4 Å⁻¹ from it, and interpolated smoothly between the calculated directions. The conductivity mass is from the carriers' mean squared speed in those bands, by Boltzmann's weights. Their kT is set to two fifths of the phonons' energy, so that a parabolic band's current would be carried at that energy.", "For the coupling and the range of masses, a band is taken as a parabola in each direction, which understates α and the polaron's mass where it flattens further out. Where it doesn't reach the phonons' energy, the parabola is fitted where it comes nearest to that, and is rough. In the coupling, a split-off band counts by its Boltzmann factor at 300 K, or is left out if it's over 0.04 eV away and flat in some direction. A polaron's mass is the conductivity mass times the factor that Feynman's whole solution gives for the ellipsoid that best fits its band."]}, "run_times": {"this_property": ["Our DFT code, r²SCAN DFPT Γ-point phonons, permittivity and Born charges with their ground state (30 atoms, 24 k-points): 10 min on 16 vCPUs (AMD EPYC).", "Our DFT code, r²SCAN single point with band energies, 2 runs (30 atoms, 24 k-points): 34 s (bands at 49 k-points) and 45 s (bands at 98 k-points) on 16 vCPUs (Intel Xeon).", "Together these used 3.1 vCPU-hours."]}}